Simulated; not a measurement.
{"material": "amorphous Mg₂Ta₂O₇ on monolayer WS₂", "family": "amorphous insulators on monolayer channels", "design": {"channel": "WS2", "host": "Ta", "guest": "Mg", "share": 0.5, "nitrogen": 0}, "what": "one periodic stack of amorphous Mg₂Ta₂O₇ and monolayer WS₂, with two interfaces", "formula": "Mg22Ta22W12H8O81S24", "method": "A stack is periodic, with one perfect trigonal prismatic sheet of 12 formula units between the two faces of a film of the insulator. The film was melted and quenched alone by the learned potential PET-MAD, with every mass set to 25 u, and four hydrogens on each face, which extra anions balance (two H₂O in an oxide). Restraints kept it within 21 Å, the anions apart, and each hydrogen on an anion near its face. That potential, with D3's dispersion, laid the sheet on the film and set the stack's height. Then r²SCAN+rVV10 relaxed its atoms for up to about eight steps at Γ, and r²SCAN at one other k-point lined up the sheet and the film's middle by the potentials at their atoms. The insulator's edges are medians over 6 cells of the glass alone, which PET-MAD quenched and r²SCAN relaxed. They are from PBE0 with 1/ε∞ of exact exchange, in one snapshot of PET-MAD's zero-point and 300 K vibrations. The sheet is cut from the 2H crystal, as r²SCAN+rVV10 relaxes that. Its edges are the free sheet's in HSE06, each moved as spin–orbit coupling moves r²SCAN's. The code is our DFT code, but for the crystal, the spin–orbit shifts and the glass's ε∞, which are VASP's.", "check_against_measurements": {"summary": "This method failed its check, against 20 barriers for holes by photoemission on MoS₂ and WS₂ of one or more layers. A change of insulator was 1.31 eV off (root mean square), where 0.5 was allowed and predicting no change gives 1.28. The values were 1.0 eV off, and the worst, one each of TiO₂ and ZnO, 2.5 eV. Three changes of channel on silica were 0.95 eV off, against 0.57. Six conduction edges by internal photoemission were from 0.4 eV too low to 1.4 eV too high. These figures are from before hydrogen was tethered to the anions in the melt. The channel's gap, which the barrier for electrons subtracts, is unchecked, as are the density, the permittivity and the bonds.", "properties": {}}, "caveats": ["The barriers rest on the dipoles of the film's faces, which the potential and the assumed amount of hydrogen set, and the standard errors leave that out. The potential feels no long-range field, and nothing keeps a film unpolarised. So a stack's barriers are for the film's middle, between faces whose own can differ by 2 eV. An insulator that is grown on a sheet may meet it quite differently, and its screening of the sheet's gap isn't included.", "A stack has a gap if r²SCAN gives it over 0.3 eV at its one k-point. The others are averaged in, and the mean is unsound if they are the majority.", "By our own rule, a cell is partly crystallised if its cations' strongest Bragg peak is over half a perfect crystal's. Glassy ones have 0.15 to 0.4 of it, and some lie between.", "The hybrid's gaps of these glasses can miss those of real films by about 2 eV either way. Silica's is 9.9 eV against a measured 8.9 (Afanas'ev and Stesmans, 2000).", "The quick quench leaves defects in some films, such as molecules of water, or silicon with under four anions."], "this_stack": {"electron_barrier_ev": 1.883, "hole_barrier_ev": 2.32, "r2scan_gap_at_one_k_point_ev": 2.437}, "mean_of_all_stacks": {"electron_barrier_ev": 1.782, "hole_barrier_ev": 2.42, "percent_with_a_gap": 100.0}, "partly_crystallised": false, "strongest_bragg_peak_of_the_cations": 0.28, "closest_pair_across_without_hydrogen": {"atoms": "S–O", "angstrom": 2.83}, "hydrogens_on_no_anion": 0, "oxygens_with_two_or_more_hydrogens": 2, "quench_ps": 15.0, "structure_from_learned_potential": {"lattice_angstrom": [[10.97, 0.0, 0.0], [-5.485, 9.5, 0.0], [0.0, 0.0, 24.723]], "sites_fractional": [["W", 0.131, 0.6413, 0.0588], ["S", 0.7977, 0.3079, 0.9965], ["S", 0.7975, 0.3082, 0.1231], ["W", 0.2978, 0.9741, 0.0586], ["S", 0.9637, 0.6407, 0.9958], ["S", 0.9652, 0.6422, 0.1223], ["W", 0.1307, 0.1403, 0.0595], ["S", 0.7972, 0.8081, 0.9964], ["S", 0.7989, 0.8078, 0.1232], ["W", 0.298, 0.4754, 0.0591], ["S", 0.9619, 0.1409, 0.999], ["S", 0.9647, 0.1419, 0.1229], ["W", 0.4644, 0.8079, 0.0593], ["S", 0.1312, 0.4742, 0.996], ["S", 0.1326, 0.4768, 0.1225], ["W", 0.4646, 0.308, 0.059], ["S", 0.1306, 0.9749, 0.9956], ["S", 0.1315, 0.9732, 0.1216], ["W", 0.6313, 0.6414, 0.0599], ["S", 0.297, 0.3076, 0.9961], ["S", 0.2962, 0.3075, 0.1213], ["W", 0.7962, 0.973, 0.0604], ["S", 0.4654, 0.6419, 0.9963], ["S", 0.4639, 0.6416, 0.1229], ["W", 0.6315, 0.1415, 0.0597], ["S", 0.2984, 0.8079, 0.9956], ["S", 0.2973, 0.8083, 0.1219], ["W", 0.7979, 0.4746, 0.0597], ["S", 0.4655, 0.1418, 0.9959], ["S", 0.4633, 0.141, 0.1221], ["W", 0.964, 0.8074, 0.059], ["S", 0.6316, 0.4753, 0.9966], ["S", 0.6302, 0.4736, 0.1228], ["W", 0.9645, 0.3099, 0.0602], ["S", 0.6315, 0.9748, 0.9966], ["S", 0.6301, 0.9743, 0.1229], ["O", 0.5924, 0.193, 0.3532], ["O", 0.569, 0.1469, 0.5643], ["O", 0.7002, 0.3248, 0.6675], ["O", 0.8992, 0.654, 0.5214], ["Ta", 0.7572, 0.97, 0.4809], ["Mg", 0.7626, 0.2548, 0.3089], ["O", 0.052, 0.7182, 0.4323], ["O", 0.2312, 0.6916, 0.2789], ["Mg", 0.7928, 0.0259, 0.7274], ["O", 0.7071, 0.1365, 0.2438], ["Mg", 0.7244, 0.2088, 0.7904], ["O", 0.6173, 0.7526, 0.8339], ["Mg", 0.5135, 0.2398, 0.6237], ["Ta", 0.3907, 0.0587, 0.7294], ["Ta", 0.2745, 0.4383, 0.3816], ["O", 0.0687, 0.3317, 0.2474], ["Ta", 0.3206, 0.3246, 0.744], ["O", 0.9471, 0.3004, 0.6272], ["Mg", 0.645, 0.5962, 0.8192], ["O", 0.3015, 0.4777, 0.3068], ["O", 0.8861, 0.2296, 0.3577], ["O", 0.459, 0.4449, 0.7874], ["Ta", 0.4547, 0.3788, 0.5252], ["O", 0.1896, 0.2016, 0.7932], ["Ta", 0.3594, 0.8747, 0.2907], ["Ta", 0.1918, 0.2677, 0.2582], ["O", 0.7361, 0.0398, 0.5525], ["O", 0.3412, 0.9042, 0.7702], ["O", 0.8839, 0.196, 0.4743], ["O", 0.9364, 0.5502, 0.6357], ["Mg", 0.1329, 0.8452, 0.3673], ["O", 0.4517, 0.8285, 0.5871], ["O", 0.828, 0.8833, 0.6917], ["Mg", 0.5106, 0.5689, 0.2784], ["O", 0.8445, 0.2049, 0.8488], ["O", 0.6083, 0.0426, 0.4571], ["O", 0.7717, 0.9617, 0.4002], ["Ta", 0.8188, 0.5319, 0.5791], ["O", 0.8147, 0.4308, 0.7631], ["O", 0.34, 0.2165, 0.5842], ["O", 0.1526, 0.937, 0.8496], ["Mg", 0.6249, 0.3818, 0.7331], ["O", 0.5442, 0.9354, 0.3355], ["O", 0.6095, 0.6862, 0.3533], ["Ta", 0.6973, 0.6963, 0.6777], ["O", 0.192, 0.5362, 0.5879], ["O", 0.3898, 0.3576, 0.3836], ["O", 0.5365, 0.197, 0.7738], ["O", 0.3696, 0.5962, 0.4246], ["O", 0.9747, 0.7658, 0.312], ["O", 0.1104, 0.6457, 0.8129], ["O", 0.9262, 0.0336, 0.7845], ["O", 0.8059, 0.3705, 0.4395], ["O", 0.0726, 0.2377, 0.5531], ["Mg", 0.8958, 0.0991, 0.608], ["Mg", 0.5871, 0.6454, 0.4356], ["Ta", 0.5156, 0.833, 0.8124], ["O", 0.0586, 0.5378, 0.7171], ["O", 0.3194, 0.8547, 0.3889], ["O", 0.4266, 0.5167, 0.5464], ["Ta", 0.187, 0.5369, 0.7663], ["Ta", 0.0481, 0.3982, 0.5526], ["Mg", 0.0796, 0.983, 0.7864], ["Ta", 0.4931, 0.0358, 0.4008], ["Mg", 0.2509, 0.8366, 0.8424], ["O", 0.1116, 0.4969, 0.3754], ["O", 0.2345, 0.4247, 0.7176], ["O", 0.7282, 0.5047, 0.369], ["Mg", 0.0951, 0.4942, 0.2917], ["Mg", 0.8109, 0.5513, 0.4443], ["O", 0.2786, 0.2444, 0.4909], ["O", 0.878, 0.2391, 0.7347], ["O", 0.0792, 0.9727, 0.4095], ["O", 0.8456, 0.6503, 0.8358], ["O", 0.7799, 0.6688, 0.6176], ["O", 0.4571, 0.9463, 0.2289], ["O", 0.409, 0.1336, 0.4275], ["O", 0.8664, 0.954, 0.3039], ["O", 0.8081, 0.7335, 0.4396], ["O", 0.7196, 0.0327, 0.6549], ["O", 0.1424, 0.9501, 0.5227], ["O", 0.247, 0.9576, 0.3021], ["Ta", 0.6835, 0.869, 0.3308], ["Ta", 0.9553, 0.3393, 0.4211], ["Mg", 0.2085, 0.6571, 0.4305], ["O", 0.5809, 0.4558, 0.4654], ["O", 0.0433, 0.0359, 0.616], ["O", 0.1138, 0.2729, 0.4124], ["O", 0.6177, 0.7919, 0.4879], ["Mg", 0.7189, 0.2171, 0.507], ["Ta", 0.9979, 0.1953, 0.8278], ["O", 0.0554, 0.1361, 0.8891], ["Ta", 0.1575, 0.1137, 0.5528], ["Mg", 0.2439, 0.167, 0.4155], ["O", 0.6996, 0.5891, 0.7366], ["O", 0.5773, 0.7732, 0.261], ["Ta", 0.9885, 0.8377, 0.4676], ["Mg", 0.5546, 0.3333, 0.3941], ["O", 0.092, 0.4787, 0.4811], ["Ta", 0.5781, 0.0058, 0.6054], ["O", 0.9984, 0.7896, 0.74], ["O", 0.4355, 0.2861, 0.6954], ["O", 0.5201, 0.6557, 0.6604], ["O", 0.6378, 0.9982, 0.7753], ["Mg", 0.06, 0.9647, 0.2807], ["Ta", 0.823, 0.5814, 0.305], ["Mg", 0.0271, 0.9176, 0.6776], ["O", 0.6136, 0.4106, 0.5734], ["O", 0.8604, 0.391, 0.5478], ["O", 0.4611, 0.0446, 0.6616], ["Ta", 0.9397, 0.627, 0.7816], ["O", 0.6873, 0.5681, 0.2596], ["O", 0.2108, 0.0426, 0.7195], ["O", 0.8897, 0.457, 0.2872], ["O", 0.3728, 0.6817, 0.7701], ["O", 0.6045, 0.4203, 0.8658], ["O", 0.125, 0.1036, 0.2207], ["O", 0.1249, 0.4003, 0.8192], ["O", 0.3967, 0.3852, 0.2369], ["Mg", 0.3965, 0.6351, 0.5984], ["Ta", 0.8874, 0.3741, 0.6835], ["Mg", 0.9692, 0.0984, 0.3661], ["O", 0.1478, 0.1662, 0.3236], ["O", 0.4248, 0.8558, 0.87], ["O", 0.9266, 0.9707, 0.5024], ["H", 0.4424, 0.3543, 0.2116], ["H", 0.7666, 0.1646, 0.2123], ["H", 0.6051, 0.0627, 0.2334], ["H", 0.5555, 0.8201, 0.2326], ["H", 0.6742, 0.4161, 0.8881], ["H", 0.0092, 0.1225, 0.9241], ["H", 0.5318, 0.326, 0.857], ["H", 0.1388, 0.9799, 0.8812]]}, "structure_after_r2scan": {"lattice_angstrom": [[10.97, 0.0, 0.0], [-5.485, 9.5, 0.0], [0.0, 0.0, 24.723]], "sites_fractional": [["W", 0.079, 0.6325, 0.0545], ["S", 0.7453, 0.2988, 0.9915], ["S", 0.7458, 0.2991, 0.1188], ["W", 0.2455, 0.9651, 0.0548], ["S", 0.9115, 0.6312, 0.991], ["S", 0.9128, 0.6323, 0.1185], ["W", 0.0787, 0.1319, 0.0553], ["S", 0.7447, 0.7985, 0.9913], ["S", 0.7458, 0.799, 0.1187], ["W", 0.2456, 0.4663, 0.0548], ["S", 0.9118, 0.1319, 0.9922], ["S", 0.9119, 0.1319, 0.1189], ["W", 0.4127, 0.7996, 0.0548], ["S", 0.0788, 0.4652, 0.9912], ["S", 0.079, 0.4667, 0.1183], ["W", 0.4111, 0.2983, 0.0554], ["S", 0.0785, 0.9651, 0.9918], ["S", 0.0779, 0.9634, 0.1178], ["W", 0.5786, 0.633, 0.0554], ["S", 0.2451, 0.2987, 0.9915], ["S", 0.244, 0.2995, 0.1181], ["W", 0.7451, 0.9651, 0.055], ["S", 0.4126, 0.6329, 0.9913], ["S", 0.4118, 0.6329, 0.1187], ["W", 0.579, 0.1324, 0.0553], ["S", 0.2462, 0.7991, 0.991], ["S", 0.2456, 0.7988, 0.1184], ["W", 0.7459, 0.4654, 0.0553], ["S", 0.4126, 0.1327, 0.9916], ["S", 0.4113, 0.1314, 0.1189], ["W", 0.9113, 0.7976, 0.0546], ["S", 0.5779, 0.4657, 0.9928], ["S", 0.579, 0.4656, 0.1185], ["W", 0.9122, 0.2993, 0.0551], ["S", 0.5795, 0.9664, 0.9914], ["S", 0.5796, 0.9656, 0.1184], ["O", 0.6008, 0.1923, 0.3528], ["O", 0.579, 0.1467, 0.5644], ["O", 0.7239, 0.332, 0.6672], ["O", 0.9138, 0.6586, 0.5224], ["Ta", 0.7594, 0.9677, 0.4798], ["Mg", 0.7717, 0.2492, 0.3086], ["O", 0.0587, 0.7199, 0.4327], ["O", 0.2335, 0.6908, 0.2788], ["Mg", 0.8109, 0.0418, 0.7248], ["O", 0.7205, 0.0983, 0.2546], ["Mg", 0.7532, 0.2218, 0.793], ["O", 0.6447, 0.7589, 0.829], ["Mg", 0.5367, 0.2464, 0.625], ["Ta", 0.4242, 0.0771, 0.7324], ["Ta", 0.281, 0.4368, 0.3804], ["O", 0.0704, 0.33, 0.2453], ["Ta", 0.3464, 0.3172, 0.7492], ["O", 0.965, 0.3027, 0.6273], ["Mg", 0.6702, 0.5992, 0.8212], ["O", 0.3051, 0.4753, 0.3054], ["O", 0.897, 0.2302, 0.3584], ["O", 0.5054, 0.4446, 0.784], ["Ta", 0.4718, 0.3818, 0.5267], ["O", 0.2333, 0.2344, 0.8108], ["Ta", 0.3606, 0.8722, 0.2934], ["Ta", 0.1937, 0.2661, 0.2562], ["O", 0.744, 0.0391, 0.5521], ["O", 0.3695, 0.9215, 0.7741], ["O", 0.8934, 0.1973, 0.4752], ["O", 0.9536, 0.5581, 0.638], ["Mg", 0.1351, 0.8471, 0.3682], ["O", 0.4672, 0.827, 0.5907], ["O", 0.8311, 0.8884, 0.6911], ["Mg", 0.5156, 0.5662, 0.2779], ["O", 0.8671, 0.2001, 0.8477], ["O", 0.6165, 0.0459, 0.4571], ["O", 0.7771, 0.9622, 0.3994], ["Ta", 0.8364, 0.5371, 0.5805], ["O", 0.8524, 0.4517, 0.7595], ["O", 0.3611, 0.2223, 0.5874], ["O", 0.1795, 0.9298, 0.863], ["Mg", 0.6537, 0.3963, 0.7334], ["O", 0.5461, 0.9299, 0.3379], ["O", 0.6203, 0.6891, 0.352], ["Ta", 0.7145, 0.7001, 0.6784], ["O", 0.207, 0.5353, 0.5866], ["O", 0.3974, 0.357, 0.3831], ["O", 0.5745, 0.2109, 0.774], ["O", 0.3775, 0.5955, 0.4225], ["O", 0.9794, 0.7623, 0.3118], ["O", 0.131, 0.6559, 0.8051], ["O", 0.9882, 0.0711, 0.7646], ["O", 0.8147, 0.3717, 0.4399], ["O", 0.0841, 0.2354, 0.5521], ["Mg", 0.9079, 0.102, 0.6057], ["Mg", 0.5966, 0.6462, 0.4339], ["Ta", 0.5398, 0.8382, 0.8102], ["O", 0.1012, 0.5392, 0.7072], ["O", 0.3234, 0.8565, 0.3872], ["O", 0.4465, 0.5205, 0.549], ["Ta", 0.2114, 0.5458, 0.7636], ["Ta", 0.0619, 0.3979, 0.5519], ["Mg", 0.1211, 0.0121, 0.8072], ["Ta", 0.501, 0.0369, 0.4006], ["Mg", 0.2732, 0.8319, 0.843], ["O", 0.1184, 0.4964, 0.3749], ["O", 0.2594, 0.4159, 0.7244], ["O", 0.7368, 0.5063, 0.3697], ["Mg", 0.0998, 0.4921, 0.2913], ["Mg", 0.8233, 0.5547, 0.4442], ["O", 0.2924, 0.2464, 0.4948], ["O", 0.9073, 0.2533, 0.7392], ["O", 0.0867, 0.9764, 0.4112], ["O", 0.8698, 0.6564, 0.84], ["O", 0.7868, 0.6682, 0.6166], ["O", 0.4669, 0.9477, 0.2329], ["O", 0.4169, 0.1345, 0.4279], ["O", 0.876, 0.9522, 0.3039], ["O", 0.8158, 0.734, 0.4411], ["O", 0.7378, 0.0496, 0.6547], ["O", 0.1463, 0.954, 0.5266], ["O", 0.2495, 0.9573, 0.3021], ["Ta", 0.6917, 0.871, 0.3287], ["Ta", 0.9635, 0.3396, 0.4217], ["Mg", 0.2151, 0.6569, 0.4297], ["O", 0.5909, 0.4562, 0.4651], ["O", 0.0674, 0.0572, 0.6247], ["O", 0.124, 0.2731, 0.4138], ["O", 0.6184, 0.7904, 0.4862], ["Mg", 0.7301, 0.2205, 0.5077], ["Ta", 0.0236, 0.2127, 0.8179], ["O", 0.0393, 0.1002, 0.876], ["Ta", 0.1766, 0.1206, 0.5591], ["Mg", 0.2529, 0.1704, 0.4198], ["O", 0.7476, 0.6098, 0.7378], ["O", 0.5807, 0.7694, 0.2601], ["Ta", 0.9949, 0.8402, 0.47], ["Mg", 0.563, 0.3335, 0.3941], ["O", 0.1021, 0.4796, 0.4804], ["Ta", 0.5906, 0.008, 0.6059], ["O", 0.0321, 0.8301, 0.7508], ["O", 0.4648, 0.2888, 0.6957], ["O", 0.5324, 0.6481, 0.6649], ["O", 0.663, 0.0086, 0.7761], ["Mg", 0.065, 0.9631, 0.2796], ["Ta", 0.828, 0.5782, 0.3049], ["Mg", 0.0421, 0.9752, 0.6991], ["O", 0.633, 0.4113, 0.5726], ["O", 0.8762, 0.3941, 0.5491], ["O", 0.4766, 0.047, 0.6636], ["Ta", 0.9581, 0.6496, 0.7807], ["O", 0.6904, 0.5612, 0.2595], ["O", 0.253, 0.0884, 0.7369], ["O", 0.8922, 0.4518, 0.2873], ["O", 0.3983, 0.6914, 0.7659], ["O", 0.6272, 0.4222, 0.8694], ["O", 0.1273, 0.1009, 0.2192], ["O", 0.1386, 0.416, 0.8204], ["O", 0.399, 0.3818, 0.2349], ["Mg", 0.4106, 0.6332, 0.6015], ["Ta", 0.912, 0.3825, 0.6834], ["Mg", 0.9779, 0.0963, 0.3673], ["O", 0.152, 0.1687, 0.3219], ["O", 0.4463, 0.8461, 0.8698], ["O", 0.9244, 0.964, 0.5032], ["H", 0.4466, 0.345, 0.2133], ["H", 0.7859, 0.1148, 0.2255], ["H", 0.6142, 0.0388, 0.241], ["H", 0.5455, 0.8127, 0.2352], ["H", 0.671, 0.4293, 0.904], ["H", 0.9639, 0.0666, 0.9022], ["H", 0.5299, 0.3482, 0.872], ["H", 0.1552, 0.9412, 0.8992]]}, "definitions": "The barrier for holes is the channel's valence edge less the insulator's, and that for electrons is the insulator's conduction edge less the channel's. By our own rule, the glass's valence edge passes over one filled level for every 20 anions, which in oxides usually puts it 0.2 to 0.7 eV under the highest, and with nitrogen can put it further. Its conduction edge passes over up to as many empty levels that are spread over fewer than ten atoms.", "run_times": ["r²SCAN and HSE06 on the channel in our DFT code, 2 runs (3 to 12 atoms): 22 to 28 s each on 16 vCPUs (AMD EPYC, Intel Xeon).", "melt, quench and vibrations of the glass with PET-MAD, 6 runs (110 atoms): 1,496 to 3,610 s each on 4 vCPUs (AMD EPYC).", "r²SCAN relaxation of the glass in our DFT code, 6 runs (110 atoms): 138 to 618 s each on 16 vCPUs (AMD EPYC, Intel Xeon).", "levels of the glass in our DFT code, once with HSE06 and twice with dielectric-dependent PBE0, 6 runs (110 atoms): 251 to 332 s each on 16 vCPUs (AMD EPYC).", "melt and quench of the film with PET-MAD, 16 runs (133 atoms): 2,240 to 2,686 s each on 4 vCPUs (AMD EPYC).", "relaxation of the sheet on the film with PET-MAD and D3, 16 runs (169 atoms): 433 to 660 s each on 4 vCPUs (AMD EPYC).", "r²SCAN+rVV10 relaxation of the stack in our DFT code, 16 runs (169 atoms): 65 to 116 s each on 16 vCPUs (AMD EPYC, Intel Xeon)."]}